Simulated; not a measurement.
{"formula": "HfN", "space_group": "Fm-3m", "property": "lattice thermal conductivity", "of": {"temperature_K": 300}, "method": {"name": "the phonons' Boltzmann equation with three-phonon, four-phonon and isotope scattering but none by electrons, and wave-like tunnelling between branches, on forces from r²SCAN", "program": "The DFT code, phono3py 4.13 and FourPhonon 1.3, with our own scripts for the force constants", "known_error": "In our test on six metals, against the lattice's part in published calculations that have the electrons' scattering, three came within 15% and three were about 2 to 4 times too high, and four carbides and nitrides that we checked for their high values were 4 to 9 times too high."}, "notes": ["The conductivity is a mean over directions, for the perfect lattice as it is at 0 K, whether or not that survives to this temperature.", "The force constants were fitted to the forces in 72 randomly displaced supercells, without the long-range forces of Born charges, which need a gap.", "In r²SCAN the crystal has no gap, or one of under 0.1 eV. Heat that electrons carry, which is most of a good metal's, is left out, and so is their scattering of phonons. In our test, InAs, InSb and black phosphorus, whose calculated gaps are under 0.1 eV, came within 13% of their measured conductivities. Cu, TiC and θ-TaN came within 15% of the lattice's part in published calculations that have that scattering, but W was 4 times as high. Al was about 2 to 3.5 times as high as published even without it.", "The strongest bonds set the cubic forces' share, which says little of a loosely held atom.", "The carriers' medians are weighted by the heat that each mode carries, and that of the free path needn't be the product of the other two. These medians follow whichever modes still carry the heat, so more scattering can raise them.", "Branches are counted from the lowest at each wavevector.", "The phonons' mesh has 9,261 wavevectors, and a listed mode's share of the heat is that of all its equivalent wavevectors together. The modes nearest Γ also stand for the longer waves that the mesh misses, so their shares, and those of the lowest frequencies, depend on the mesh. The four-phonon rates are sampled at random, so the lifetime and share of a mode that is scattered mostly that way can be far off.", "The grains' walls are taken to scatter every phonon.", "The heat capacity and the diffusivity too are the vibrations' alone.", "The supercells' electrons are smeared by 0.2 eV, which weakens any anomaly that comes from the Fermi surface.", "Wavevectors q are in the reciprocal axes of the conventional cell.", "The values leave out spin–orbit coupling.", "The remaining notes are on the crystal's structure and ground state.", "A real form can lie above another if it is made at high pressure or temperature. DFT can also misrank two forms, as r²SCAN puts rutile above anatase, and hcp Co above bcc."], "caution": "Some of these results are doubtful; see the notes after them.", "structure": {"cell": {"a": 4.525}, "sites": [["Hf", "4a", 0, 0, 0], ["N", "4b", 0.5, 0.5, 0.5]], "relaxed_in": "r²SCAN", "starting_structure": "a measured one from the Crystallography Open Database"}, "values": {"conductivity_W_per_m_K": 120, "isotopically_pure_conductivity_W_per_m_K": 150, "conductivity_in_100_nm_grains_W_per_m_K": 33, "lattice_thermal_diffusivity_mm2_per_s": 43, "isochoric_heat_capacity_MJ_per_m3_K": 2.86, "heat_carriers": {"median_free_path_nm": 390, "median_speed_km_per_s": 2.7, "median_lifetime_ps": 120, "percent_of_heat_capacity_that_carries_half_the_heat": 2.8}, "frequency_below_which_heat_is_carried_cm-1": {"50%": 98, "90%": 140}, "percent_of_heat_by_frequency_cm-1": {"0 to 80": 27, "80 to 100": 26, "100 to 120": 20, "120 to 140": 17, "140 to 160": 8, "over 160": 2}, "percent_of_heat_by_branch": {"1": 36, "2": 32, "3": 30, "4": 1, "5": 1, "6": 1}, "modes_that_carry_the_most_heat": [{"branch": 3, "at": "q = (1/7, 1/7, 1/21)", "equivalent_wavevectors": 24, "frequency_cm-1": 82, "speed_km_per_s": 5.2, "lifetime_ps": 190, "percent_of_heat": 2.5}, {"branch": 1, "at": "q = (5/21, 1/7, 1/21)", "equivalent_wavevectors": 48, "frequency_cm-1": 65, "speed_km_per_s": 3.0, "lifetime_ps": 240, "percent_of_heat": 2.0}, {"branch": 1, "at": "q = (2/7, 4/21, 0)", "equivalent_wavevectors": 24, "frequency_cm-1": 76, "speed_km_per_s": 2.8, "lifetime_ps": 570, "percent_of_heat": 1.9}, {"branch": 1, "at": "q = (1/3, 1/7, 1/21)", "equivalent_wavevectors": 48, "frequency_cm-1": 82, "speed_km_per_s": 2.8, "lifetime_ps": 280, "percent_of_heat": 1.9}, {"branch": 1, "at": "q = (2/7, 2/21, 0)", "equivalent_wavevectors": 24, "frequency_cm-1": 68, "speed_km_per_s": 2.9, "lifetime_ps": 480, "percent_of_heat": 1.9}, {"branch": 3, "at": "q = (4/21, 2/21, 2/21)", "equivalent_wavevectors": 24, "frequency_cm-1": 92, "speed_km_per_s": 4.9, "lifetime_ps": 150, "percent_of_heat": 1.8}, {"branch": 3, "at": "q = (5/21, 1/7, 1/21)", "equivalent_wavevectors": 48, "frequency_cm-1": 109, "speed_km_per_s": 4.3, "lifetime_ps": 86, "percent_of_heat": 1.7}, {"branch": 3, "at": "q = (2/21, 2/21, 2/21)", "equivalent_wavevectors": 8, "frequency_cm-1": 64, "speed_km_per_s": 5.3, "lifetime_ps": 350, "percent_of_heat": 1.7}], "heat_capacity_weighted_anharmonic_linewidth_percent_of_frequency": 0.14, "cubic_forces_at_classical_thermal_displacements_percent_of_harmonic": 14, "four_phonon_percent_of_heat_carrying_phonons_scattering": 40, "tunnelling_percent_of_conductivity": 0}, "measured": ["Measured: thermal conductivity 22 W/(m K) (298 K, typical recommended value).", "Measured: thermal conductivity 21.6 W/(m K).", "Measured: thermal conductivity 21.8 W/(m K) (B1)."], "ground_state": {"method": "r²SCAN", "program": "dft", "energy_above_hull_meV_per_atom": 39, "magnetic_order": "none"}, "notes_on_the_results": {"notes": ["Its phonons live so long that scattering by electrons, which is left out, may well dominate. So the conductivity may be several times too high, and fall too fast with temperature.", "The conductivity would be 148% higher without four-phonon scattering, and 12% lower in the relaxation-time approximation. The rise without four-phonon scattering is more than those collisions' share suggests, partly since it rests on modes with little other scattering, which are sampled coarsely.", "Our own correction for the longest sound waves, which phono3py's mesh samples poorly, gives 2% of the conductivity.", "A separate calculation of its harmonic spectrum, by frozen waves, found no imaginary mode at its own wavevectors.", "The remaining notes are on the crystal's structure and ground state.", "The crystal lies 39 meV per atom above another structure of this formula, one from OQMD in space group P6_3/mmc."]}, "run_times": {"this_property": ["Drawing of randomly displaced supercells: 1 s on 4 vCPUs (AMD EPYC).", "r²SCAN single point, 72 runs: from 11 s (18 atoms, 90 k-points) to 99 s (28 atoms, 96 k-points) on 16 vCPUs, summing to 32 min.", "r²SCAN single point, 4 runs: from 53 s (16 atoms, 96 k-points) to 65 s (18 atoms, 72 k-points) on 4 vCPUs (AMD EPYC), summing to 3.9 min.", "phono3py and FourPhonon, phonon Boltzmann transport with three-phonon scattering and randomly sampled four-phonon processes, after a fit of force constants to given forces (2 atoms, 9,261 three-phonon q-points): 96 s on 16 vCPUs (Intel Xeon).", "Together these used 9.1 vCPU-hours."]}}